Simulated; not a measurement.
{"series": "A metal's adatom takes a ligand from the terrace and desorbs (the metal and its face: Ir on Ir(111); the element that it takes: Cl; the atoms of that element that it already has: 3; its other ligands, which are O atoms: 0)", "what_changes": "the atoms of that element on the cell's terrace", "about": "These values are gathered from the members' own records, and the series may have further members that aren't given here. A pair of members is compared in the methods that have both. The methods disagree on it if two put it in opposite orders, each by more than any stated margin, and it's otherwise too close to tell if one is within that margin. Signs are counted likewise. A percentage is null where the mean size is within the margin. Agreement between methods doesn't show that they're right.", "quantities": [{"quantity": "the barrier to the ligand's uptake, from the lowest earlier minimum, in eV", "methods_and_checks": ["Plane-wave PAW DFT on slabs in the DFT code, with no zero-point terms. A learned potential proposed the structures, r²SCAN+rVV10 converged them, and any other method is a single point on those. This sort of step hasn't been checked against measurements. In a related check of 14 measured bonds of H, O, Cl and I atoms to metals, r²SCAN+rVV10 overbound by a mean 12% (28% in the four with a halogen), where RPBE erred by 5%. RPBE has no dispersion term, so can put a state that dispersion binds, as it does a large adsorbed molecule, far too high. The methods' agreement is therefore also counted without it. Each member's path starts from just one arrangement. So a difference of several tenths of an eV, or as much as a barrier itself, may only reflect the side from which the ligand comes, or a missed path."], "members": [{"member": "1", "note": "Its own record lists a doubt. ", "r²SCAN+rVV10": 0.58, "rev-vdW-DF2": 0.52, "RPBE": 0.55}, {"member": "4", "note": "Its own record lists a doubt. Its path ends 0.54 eV above the lowest adsorbed product found.", "r²SCAN+rVV10": 0.43, "rev-vdW-DF2": 0.4, "RPBE": 0.49}, {"member": "6", "note": "Its own record lists a doubt. Its path ends 0.53 eV above the lowest adsorbed product found.", "r²SCAN+rVV10": 0.49, "rev-vdW-DF2": 0.49, "RPBE": 0.6}], "agreement": {"margin": 0.03, "all methods but RPBE": {"on_each_member's_sign": {"agree": 3, "disagree": 0}, "on_each_pair's_order": {"agree": 2, "disagree": 0, "too_close_to_tell": 1}}, "all methods": {"on_each_member's_sign": {"agree": 3, "disagree": 0}, "on_each_pair's_order": {"agree": 2, "disagree": 1}}, "rev-vdW-DF2 against r²SCAN+rVV10": {"on_each_member's_sign": {"agree": 3, "disagree": 0}, "on_each_pair's_order": {"agree": 2, "disagree": 0, "too_close_to_tell": 1}, "mean_difference": -0.03, "mean_absolute_difference_as_percent_of_the_mean_size": 6.0, "mean_absolute_difference_in_changes_between_members_as_percent_of_their_mean_size": 40.0}, "RPBE against r²SCAN+rVV10": {"on_each_member's_sign": {"agree": 3, "disagree": 0}, "on_each_pair's_order": {"agree": 2, "disagree": 1}, "mean_difference": 0.0467, "mean_absolute_difference_as_percent_of_the_mean_size": 13.3, "mean_absolute_difference_in_changes_between_members_as_percent_of_their_mean_size": 93.3}}}, {"quantity": "the reaction energy of the ligand's uptake, to the lowest adsorbed product found, in eV", "methods_and_checks": ["Plane-wave PAW DFT on slabs in the DFT code, with no zero-point terms. A learned potential proposed the structures, r²SCAN+rVV10 converged them, and any other method is a single point on those. This sort of step hasn't been checked against measurements. In a related check of 14 measured bonds of H, O, Cl and I atoms to metals, r²SCAN+rVV10 overbound by a mean 12% (28% in the four with a halogen), where RPBE erred by 5%. RPBE has no dispersion term, so can put a state that dispersion binds, as it does a large adsorbed molecule, far too high. The methods' agreement is therefore also counted without it."], "members": [{"member": "1", "note": "Its own record lists a doubt.", "r²SCAN+rVV10": -0.09, "rev-vdW-DF2": -0.02, "RPBE": 0.25}, {"member": "4", "note": "Its own record lists a doubt.", "r²SCAN+rVV10": -0.22, "rev-vdW-DF2": -0.11, "RPBE": 0.18}, {"member": "6", "note": "Its own record lists a doubt.", "r²SCAN+rVV10": -0.08, "rev-vdW-DF2": -0.01, "RPBE": 0.3}], "agreement": {"margin": 0.03, "all methods but RPBE": {"on_each_member's_sign": {"agree": 1, "disagree": 0, "too_close_to_tell": 2}, "on_each_pair's_order": {"agree": 2, "disagree": 0, "too_close_to_tell": 1}}, "all methods": {"on_each_member's_sign": {"agree": 0, "disagree": 3}, "on_each_pair's_order": {"agree": 2, "disagree": 0, "too_close_to_tell": 1}}, "rev-vdW-DF2 against r²SCAN+rVV10": {"on_each_member's_sign": {"agree": 1, "disagree": 0, "too_close_to_tell": 2}, "on_each_pair's_order": {"agree": 2, "disagree": 0, "too_close_to_tell": 1}, "mean_difference": 0.0833, "mean_absolute_difference_as_percent_of_the_mean_size": 64.1, "mean_absolute_difference_in_changes_between_members_as_percent_of_their_mean_size": 28.6}, "RPBE against r²SCAN+rVV10": {"on_each_member's_sign": {"agree": 0, "disagree": 3}, "on_each_pair's_order": {"agree": 2, "disagree": 0, "too_close_to_tell": 1}, "mean_difference": 0.373, "mean_absolute_difference_as_percent_of_the_mean_size": 287.2, "mean_absolute_difference_in_changes_between_members_as_percent_of_their_mean_size": 42.9}}}, {"quantity": "the desorption energy of the lowest adsorbed product found, in eV", "methods_and_checks": ["Plane-wave PAW DFT on slabs in the DFT code, with no zero-point terms. A learned potential proposed the structures, r²SCAN+rVV10 converged them, and any other method is a single point on those. This sort of step hasn't been checked against measurements. In a related check of 14 measured bonds of H, O, Cl and I atoms to metals, r²SCAN+rVV10 overbound by a mean 12% (28% in the four with a halogen), where RPBE erred by 5%. RPBE has no dispersion term, so can put a state that dispersion binds, as it does a large adsorbed molecule, far too high. The methods' agreement is therefore also counted without it."], "members": [{"member": "1", "note": "Its own record lists a doubt.", "r²SCAN+rVV10": 5.18, "rev-vdW-DF2": 4.63, "RPBE": 2.42}, {"member": "4", "note": "Its own record lists a doubt.", "r²SCAN+rVV10": 5.11, "rev-vdW-DF2": 4.59, "RPBE": 2.21}, {"member": "6", "note": "Its own record lists a doubt.", "r²SCAN+rVV10": 4.6, "rev-vdW-DF2": 4.21, "RPBE": 1.57}], "agreement": {"margin": 0.03, "all methods but RPBE": {"on_each_member's_sign": {"agree": 3, "disagree": 0}, "on_each_pair's_order": {"agree": 3, "disagree": 0}}, "all methods": {"on_each_member's_sign": {"agree": 3, "disagree": 0}, "on_each_pair's_order": {"agree": 3, "disagree": 0}}, "rev-vdW-DF2 against r²SCAN+rVV10": {"on_each_member's_sign": {"agree": 3, "disagree": 0}, "on_each_pair's_order": {"agree": 3, "disagree": 0}, "mean_difference": -0.487, "mean_absolute_difference_as_percent_of_the_mean_size": 9.8, "mean_absolute_difference_in_changes_between_members_as_percent_of_their_mean_size": 27.6}, "RPBE against r²SCAN+rVV10": {"on_each_member's_sign": {"agree": 3, "disagree": 0}, "on_each_pair's_order": {"agree": 3, "disagree": 0}, "mean_difference": -2.9, "mean_absolute_difference_as_percent_of_the_mean_size": 58.4, "mean_absolute_difference_in_changes_between_members_as_percent_of_their_mean_size": 46.6}}}, {"quantity": "the reaction energy, to the product in the gas, in eV", "methods_and_checks": ["Plane-wave PAW DFT on slabs in the DFT code, with no zero-point terms. A learned potential proposed the structures, r²SCAN+rVV10 converged them, and any other method is a single point on those. This sort of step hasn't been checked against measurements. In a related check of 14 measured bonds of H, O, Cl and I atoms to metals, r²SCAN+rVV10 overbound by a mean 12% (28% in the four with a halogen), where RPBE erred by 5%. RPBE has no dispersion term, so can put a state that dispersion binds, as it does a large adsorbed molecule, far too high. The methods' agreement is therefore also counted without it."], "members": [{"member": "1", "note": "Its own record lists a doubt.", "r²SCAN+rVV10": 5.09, "rev-vdW-DF2": 4.62, "RPBE": 2.68}, {"member": "4", "note": "Its own record lists a doubt.", "r²SCAN+rVV10": 4.89, "rev-vdW-DF2": 4.48, "RPBE": 2.39}, {"member": "6", "note": "Its own record lists a doubt.", "r²SCAN+rVV10": 4.52, "rev-vdW-DF2": 4.2, "RPBE": 1.87}], "agreement": {"margin": 0.03, "all methods but RPBE": {"on_each_member's_sign": {"agree": 3, "disagree": 0}, "on_each_pair's_order": {"agree": 3, "disagree": 0}}, "all methods": {"on_each_member's_sign": {"agree": 3, "disagree": 0}, "on_each_pair's_order": {"agree": 3, "disagree": 0}}, "rev-vdW-DF2 against r²SCAN+rVV10": {"on_each_member's_sign": {"agree": 3, "disagree": 0}, "on_each_pair's_order": {"agree": 3, "disagree": 0}, "mean_difference": -0.4, "mean_absolute_difference_as_percent_of_the_mean_size": 8.3, "mean_absolute_difference_in_changes_between_members_as_percent_of_their_mean_size": 26.3}, "RPBE against r²SCAN+rVV10": {"on_each_member's_sign": {"agree": 3, "disagree": 0}, "on_each_pair's_order": {"agree": 3, "disagree": 0}, "mean_difference": -2.52, "mean_absolute_difference_as_percent_of_the_mean_size": 52.1, "mean_absolute_difference_in_changes_between_members_as_percent_of_their_mean_size": 42.1}}}]}